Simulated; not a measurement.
{"material": "amorphous SrTiO₃", "defect": "Ta in place of Ti", "method": "These results are calculated by density functional theory, in the hybrid HSE06 unless a key names another functional. The film is modelled by 6 periodic cells, with no surface, which were chosen from 8 for a low energy and a wide gap. First the learned potential PET-MAD-S 1.6 quenched them from the melt at about 60 K/ps, with springs to keep hot anions from pairing. r²SCAN then aged each by keeping whichever of over 100 local disturbances lowered it, and r²SCAN+rVV10 relaxed it to zero stress. Plain r²SCAN then relaxed its atoms once more. Each site is a random Ti atom of a cell. The film only relaxes about the defect, and isn't melted or annealed with it, so an impurity that was there during growth may be bonded otherwise. Our plane-wave PAW DFT code relaxed each charge at fixed volume and spin, first in r²SCAN (500 eV) from distorted starts and from the neighbouring charges' structures, and then in HSE06 (450 eV) from the best of those, at Γ. Spin–orbit coupling and zero-point motion are left out. Charged cells have Kumagai and Oba's correction, and vertical levels that of Gake et al., both in our own code, with the film's dielectric constants from perturbation theory in r²SCAN, at Γ in one to three of its cells.", "known_error": "In our tests, mostly on vacancies, H and main-group guests in oxides and nitrides, a site's thermodynamic level in HSE06 moved by 0.05 eV in VASP at the same structures (root mean square), by 0.2 in a cell four times as large, and by 0.2 with 60% more starts, which moved a mean of six sites by 0.1. Most hardly moved, and a few by 1 eV or more. Those starts moved HSE06's vertical levels by 0.4 eV, and formation energies in both HSE06 and r²SCAN by 0.2, apart from two sites in Si₃N₄. Where we compared them, HSE06's gaps of such cells lay from about 1.5 eV under measured ones (SiO₂ and AlN) to about 1 over (Nb₂O₅), so whether a level near an edge is in a real film's gap isn't settled.", "check_against_measurements": "In HSE06, eleven vertical levels in amorphous oxides were 0.9 eV from measured absorption, photoemission and detrapping energies (root mean square), which misses our bar of 0.6, though an absorption also has the attraction that these leave out. The error in a change was 1.2 eV, against 2.1 for predicting none. HSE06's thermodynamic levels in two silicate glasses failed against redox potentials in melts: under 80% of pairs were in order, and changes were worse than predicting none. A melt compensates each charge and these cells don't, and the errors follow the defect's charge, by about 1 eV for each unit.", "definitions": "A level is the Fermi level at which two relaxed charges are equal in energy, whatever barrier lies between them. A vertical level keeps the atoms of its first charge, and has no attraction between electron and hole. Each method's edges are its own highest filled and lowest empty levels of the same cell with nothing added. They can be tail states, and they and the film's own traps can lie on the miscoordinated atoms that a fast quench leaves. U is the level at which a charge gains an electron less that at which it loses one. It is given only at sites where every carrier is on or beside the defect, and the spin on the Ta changes in both steps with no bond between anions made or broken, so its mean needn't be the difference of the mean levels. A carrier counts as spread if under about half of it lies in a sphere of 15 atoms' volume. So small a cell can't hold a shallow, hydrogen-like state. A state with no unpaired electron is spin-restricted. Each method has its own state of each charge, which is the lowest that it found, except that one with a spread carrier has to be 0.7 eV lower to count, and one with a carrier trapped elsewhere 0.5 eV. Charges that weren't tried can be lower, as the film itself can trap further carriers. A bond is any contact within 0.45 Å of the covalent radii's sum that no third atom bridges at over 80°. Formation energies have the Fermi level at the method's own valence edge, and exchange atoms with bcc Ta and ω-Ti. They leave out what the glass itself gained, where undoing the defect shows a gain. If the Ta held all the change, its formal valence would be the charge plus 4. An atom's spin or share is that in its Voronoi cell.", "charges_tried": ["+1", "0", "−1"], "site": "1 of 6", "place_angstrom": [8.18, 4.41, 4.14], "bonds_of_the_Ti_that_was_there_in_r2scan": "O at 1.80, O at 1.81, O at 1.92, O at 2.02, O at 2.03 Å", "the_host_cells_atoms_by_number_of_bonds_in_r2scan": {"O": {"2": 1, "3": 10, "4": 48, "5": 4}, "Sr": {"5": 1, "6": 8, "7": 9, "8": 2, "9": 1}, "Ti": {"4": 3, "5": 17, "6": 1}}, "structure_before_relaxing_made_from_the_r2scan_host": {"lattice_angstrom": [[11.994, 0.197, -0.07], [0.201, 11.336, -0.005], [-0.07, -0.004, 11.372]], "positions_angstrom": {"O1": [6.09, 8.3, 1.31], "O2": [8.15, 10.13, 2.03], "O3": [11.66, 6.28, 7.57], "O4": [7.98, 3.08, 9.49], "O5": [3.28, 1.08, 1.84], "O6": [11.63, 4.36, 5.38], "O7": [2.01, 10.99, 9.02], "O8": [2.81, 3.85, 11.35], "O9": [4.29, 8.59, 3.77], "O10": [4.57, 6.21, 6.35], "O11": [7.09, 2.88, 3.78], "O12": [4.93, 10.62, 11.41], "O13": [2.31, 11.49, 6.18], "O14": [8.12, 6.04, 11.34], "O15": [1.12, 10.56, 0.79], "O16": [10.09, 4.33, 10.76], "O17": [11.24, 0.11, 7.97], "O18": [6.34, 3.1, 7.26], "O19": [0.9, 2.16, 8.48], "O20": [9.25, 8.57, 6.23], "O21": [9.56, 2.93, 4.23], "O22": [7.79, 4.93, 5.82], "O23": [4.37, 6.12, -0.12], "O24": [10.22, 0.07, 12.96], "O25": [8.97, 10.88, 7.54], "O26": [0.01, 1.77, 0.14], "O27": [7.5, 10.69, 4.61], "O28": [1.39, 10.62, 3.68], "O29": [10.06, -0.73, 5.0], "O30": [4.81, 1.34, 4.69], "O31": [5.45, 10.7, 2.8], "O32": [4.74, 3.23, 2.61], "O33": [8.25, 8.43, 8.92], "O34": [5.12, 7.76, 8.53], "O35": [9.58, 11.14, 10.25], "O36": [4.48, 2.45, 9.77], "O37": [12.39, 13.31, 2.86], "O38": [6.13, 3.93, 0.17], "O39": [0.68, 5.22, 2.01], "O40": [6.35, 1.45, 1.65], "O41": [8.4, 3.33, 1.28], "O42": [7.12, 8.16, 4.42], "O43": [5.22, 9.85, 6.03], "O44": [9.83, 8.31, 3.54], "O45": [2.27, 2.15, 4.55], "O46": [6.62, 10.97, 8.75], "O47": [-0.22, 1.33, 5.84], "O48": [4.57, 4.8, 8.81], "O49": [4.4, 1.14, 7.47], "O50": [8.0, 5.59, 8.46], "O51": [9.63, 3.23, 7.26], "O52": [2.21, 7.55, 1.83], "O53": [7.51, 9.99, 11.02], "O54": [2.61, 8.08, 7.53], "O55": [3.04, 5.38, 3.61], "O56": [10.24, 8.73, 0.45], "O57": [9.45, 5.47, 3.42], "O58": [0.33, 7.6, 9.86], "O59": [11.9, 8.99, 7.14], "O60": [0.78, 7.37, 4.32], "O61": [3.47, 3.27, 6.62], "O62": [6.75, 5.18, 2.92], "O63": [2.16, 5.92, 8.65], "Sr64": [9.96, 6.74, 9.65], "Sr65": [6.41, 1.33, 10.59], "Sr66": [4.73, 6.64, 2.34], "Sr67": [5.03, 4.28, 4.93], "Sr68": [2.3, 3.32, 2.38], "Sr69": [2.48, 8.97, 5.35], "Sr70": [6.99, 7.32, 6.85], "Sr71": [1.75, 6.1, 11.19], "Sr72": [6.67, 0.59, 6.54], "Sr73": [11.78, 9.18, 2.56], "Sr74": [-0.04, 9.91, 10.06], "Sr75": [8.47, 0.95, 3.17], "Sr76": [4.3, 10.08, 8.4], "Sr77": [3.23, 9.9, 1.84], "Sr78": [10.38, 2.11, 9.43], "Sr79": [2.38, 1.46, 10.65], "Sr80": [1.27, 4.2, 7.23], "Sr81": [10.74, 3.95, 1.96], "Sr82": [6.41, 7.42, 10.43], "Sr83": [8.27, 7.2, 2.15], "Sr84": [10.73, 6.7, 5.3], "Ti85": [4.41, 4.39, 10.7], "Ti86": [0.86, 7.32, 8.16], "Ti87": [8.32, 4.26, 11.03], "Ti88": [5.77, 9.5, 4.38], "Ti89": [11.96, 0.8, 1.38], "Ti90": [1.63, 6.36, 3.08], "Ti91": [0.91, 0.54, 7.72], "Ti92": [4.81, 1.26, 2.72], "Ti93": [3.47, 1.47, 5.9], "Ti94": [6.34, 10.05, 1.13], "Ti95": [9.3, 10.22, 0.55], "Ti96": [7.97, 4.0, 7.76], "Ti97": [8.2, 10.2, 9.12], "Ti98": [0.95, 0.9, 4.45], "Ti99": [10.62, 2.98, 5.68], "Ti100": [3.86, 6.63, 7.9], "Ti101": [8.75, 9.27, 4.61], "Ti102": [10.47, 10.13, 6.71], "Ti103": [6.5, 3.46, 2.02], "Ti104": [4.69, 3.03, 8.06], "Ta105": [8.18, 4.41, 4.14]}}, "gap_in_hse06_ev": 4.8, "gap_in_r2scan_ev": 3.48, "levels": [{"charges": "+1/0", "above_valence_edge_in_hse06_ev": 3.85, "below_conduction_edge_in_hse06_ev": 0.95, "above_valence_edge_in_r2scan_ev": 3.2, "notes_on_hse06": ["Here a carrier lies mainly on the film's atoms beyond the defect's first neighbours at charge 0, in a trap that the film has anyway or that the defect made."]}, {"charges": "0/−1", "above_valence_edge_in_hse06_ev": 4.07, "below_conduction_edge_in_hse06_ev": 0.72, "above_valence_edge_in_r2scan_ev": 3.44, "notes_on_hse06": ["Here a carrier lies mainly on the film's atoms beyond the defect's first neighbours at charge 0 and −1, in a trap that the film has anyway or that the defect made."]}], "states_in_hse06": [{"charge": "+1", "unpaired_electrons": 0, "lowest_of_the_charges_tried_at_fermi_levels": "below 3.85 eV", "formation_energy_in_r2scan_ev": -1.72, "correction_included_in_hse06_ev": 0.18, "bonds_of_the_added_Ta": "O at 1.83, O at 1.87, O at 1.95, O at 1.98, O at 2.03 Å", "unpaired_electrons_tried_in_either_method": [0], "starts": {"HSE06": 1, "r²SCAN": 6}, "largest_force_ev_per_angstrom": 0.015, "relaxed_positions_of_atoms_that_moved_over_0.15_angstrom": {"O41": [8.4, 3.44, 1.39]}}, {"charge": "0", "unpaired_electrons": 1, "carriers": "some trapped elsewhere in the film", "lowest_of_the_charges_tried_at_fermi_levels": "above 3.85 eV and below 4.07 eV", "formation_energy_in_r2scan_ev": 1.49, "bonds_of_the_added_Ta": "O at 1.84, O at 1.88, O at 1.93, O at 1.95, O at 2.07 Å", "atoms_with_most_spin": [{"atom": "Ti103", "spin": 0.84, "from_the_added_atom_angstrom": 2.9, "bonds": "O at 1.94, O at 1.99, O at 2.04, O at 2.06, O at 2.06, O at 2.18 Å"}], "unpaired_electrons_tried_in_either_method": [1], "starts": {"HSE06": 3, "r²SCAN": 10}, "largest_force_ev_per_angstrom": 0.023, "relaxed_positions_of_atoms_that_moved_over_0.15_angstrom": {"O53": [7.53, 10.25, 11.06], "O62": [6.73, 5.3, 3.04]}}, {"charge": "−1", "unpaired_electrons": 2, "carriers": "some trapped elsewhere in the film", "lowest_of_the_charges_tried_at_fermi_levels": "above 4.07 eV", "formation_energy_in_r2scan_ev": 4.92, "correction_included_in_hse06_ev": 0.03, "bonds_of_the_added_Ta": "O at 1.84, O at 1.88, O at 1.93, O at 1.96, O at 2.07 Å", "atoms_with_most_spin": [{"atom": "Ti96", "spin": 0.88, "from_the_added_atom_angstrom": 3.7, "bonds": "O at 1.79, O at 2.01, O at 2.01, O at 2.12, O at 2.23 Å"}, {"atom": "Ti103", "spin": 0.83, "from_the_added_atom_angstrom": 2.9, "bonds": "O at 1.96, O at 1.96, O at 2.05, O at 2.07, O at 2.08, O at 2.16 Å"}], "other_minima": [{"uncorrected_energy_over_this_in_hse06_ev": 0.81, "unpaired_electrons": 0}], "unpaired_electrons_tried_in_either_method": [0, 2], "starts": {"HSE06": 4, "r²SCAN": 13}, "largest_force_ev_per_angstrom": 0.046, "relaxed_positions_of_atoms_that_moved_over_0.15_angstrom": {"O1": [6.23, 8.26, 1.08], "O4": [8.09, 3.09, 9.65], "O12": [4.84, 10.46, 11.35], "O16": [10.22, 4.32, 10.86], "O30": [4.76, 1.12, 4.68], "O32": [4.68, 3.14, 2.77], "O33": [8.14, 8.53, 9.12], "O35": [9.73, 11.05, 10.24], "O50": [7.94, 5.74, 8.5], "O53": [7.54, 10.5, 11.09], "O59": [11.75, 8.93, 7.32], "O62": [6.7, 5.32, 3.03], "Sr67": [4.93, 4.4, 4.91], "Sr69": [2.63, 8.93, 5.37], "Sr76": [4.37, 10.1, 8.57], "Sr82": [6.37, 7.0, 10.32], "Sr83": [8.37, 7.35, 2.06], "Ti87": [8.47, 4.23, 11.11]}}]}